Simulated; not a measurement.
{"series": "H as an interstitial at the grain boundaries of CoSi2 (fluorite)", "what_changes": "the boundary", "about": "These values are gathered from the members' own records, and the series may have further members that aren't given here. A pair of members is compared in the methods that have both. The methods disagree on it if two put it in opposite orders, each by more than any stated margin, and it's otherwise too close to tell if one is within that margin. Signs are counted likewise. A percentage is null where the mean size is within the margin. Agreement between methods doesn't show that they're right.", "quantities": [{"quantity": "segregation energy, in eV: the guest's lowest form at the boundary less its lowest in the bulk, so negative where it's bound", "methods_and_checks": ["r²SCAN relaxations, from a learned potential's search, with the other methods as single points on those structures, scaled to their own lattices. They're at 0 K, with one guest in a small periodic cell. A guest is kept to its named sort of site, in the bulk too, though it may prefer another. In our tests on 6 cases in conducting compounds, twice the area moved the lowest segregation energy by 0.03 eV on average (3% of the mean size, and at most 0.05 eV), and the change in the work of separation by 0.02 eV on average (2% of the mean size, and at most 0.03 eV). Harder searches on other potentials found a form over 0.05 eV lower, in the bulk or at the boundary, in 1 of 20 random cases, and on the faces in 1 of 20. The wider cells were of NiAl, RuAl and TiN, the searches were in those, ZrN and TaN, and neither had a silicide or an antisite. An added guest in a conducting compound has many forms. Too few measurements could be compared to pass or fail our segregation energies in conducting compounds. Against the only one, a loosely measured free energy in NiAl, r²SCAN bound the guest too strongly, by 438% of the measured size."], "members": [{"member": "Σ3 (112)[1-10] symmetric tilt boundary", "r²SCAN": -0.46, "PBEsol": -0.44, "RPBE": -0.43}, {"member": "Σ9 (221)[1-10] symmetric tilt boundary", "r²SCAN": -0.69, "PBEsol": -0.67, "RPBE": -0.63}, {"member": "Σ11 (113)[1-10] symmetric tilt boundary", "r²SCAN": -0.51, "PBEsol": -0.45, "RPBE": -0.48}, {"member": "Σ5 (310)[001] symmetric tilt boundary", "r²SCAN": -0.84, "PBEsol": -0.76, "RPBE": -0.7}], "agreement": {"margin": 0.05, "all methods": {"on_each_member's_sign": {"agree": 4, "disagree": 0}, "on_each_pair's_order": {"agree": 5, "disagree": 0, "too_close_to_tell": 1}}, "PBEsol against r²SCAN": {"on_each_member's_sign": {"agree": 4, "disagree": 0}, "on_each_pair's_order": {"agree": 5, "disagree": 0, "too_close_to_tell": 1}, "mean_difference": 0.045, "mean_absolute_difference_as_percent_of_the_mean_size": 7.2, "mean_absolute_difference_in_changes_between_members_as_percent_of_their_mean_size": 16.7}, "RPBE against r²SCAN": {"on_each_member's_sign": {"agree": 4, "disagree": 0}, "on_each_pair's_order": {"agree": 5, "disagree": 0, "too_close_to_tell": 1}, "mean_difference": 0.065, "mean_absolute_difference_as_percent_of_the_mean_size": 10.4, "mean_absolute_difference_in_changes_between_members_as_percent_of_their_mean_size": 27.3}}}, {"quantity": "change in the ideal work of separation, in eV for each guest, when the boundary is parted into two free faces, with the guest in its lowest form on or just under either face", "methods_and_checks": ["r²SCAN relaxations, from a learned potential's search, with the other methods as single points on those structures, scaled to their own lattices. They're at 0 K, with one guest in a small periodic cell. A guest is kept to its named sort of site, in the bulk too, though it may prefer another. In our tests on 6 cases in conducting compounds, twice the area moved the lowest segregation energy by 0.03 eV on average (3% of the mean size, and at most 0.05 eV), and the change in the work of separation by 0.02 eV on average (2% of the mean size, and at most 0.03 eV). Harder searches on other potentials found a form over 0.05 eV lower, in the bulk or at the boundary, in 1 of 20 random cases, and on the faces in 1 of 20. The wider cells were of NiAl, RuAl and TiN, the searches were in those, ZrN and TaN, and neither had a silicide or an antisite. An added guest in a conducting compound has many forms. Too few measurements could be compared to pass or fail our changes to cohesion in conducting compounds. r²SCAN had the right sign for 0 of 2 guests that mechanical tests find to strengthen NiAl's boundaries, or for 2 of 2 with the guest left where the cut finds it. No other compound was checked."], "members": [{"member": "Σ3 (112)[1-10] symmetric tilt boundary", "note": "So its faces are metastable, and the value of a guest that disturbs them is unsure by up to about 0.9 eV.", "r²SCAN": -1.07, "PBEsol": -0.83, "RPBE": -1.01}, {"member": "Σ9 (221)[1-10] symmetric tilt boundary", "r²SCAN": -0.67, "PBEsol": -0.52, "RPBE": -0.58}, {"member": "Σ11 (113)[1-10] symmetric tilt boundary", "note": "In r²SCAN, on the faces, the cell without the guest is magnetic, which may be an artefact. So its faces are metastable, and the value of a guest that disturbs them is unsure by up to about 0.6 eV.", "r²SCAN": -0.9, "PBEsol": -0.77, "RPBE": -0.75}, {"member": "Σ5 (310)[001] symmetric tilt boundary", "note": "Relaxed again without the guest, the host of the lowest form on the faces ends in another form, 0.51 eV below the clean parted cell in r²SCAN. The guest's energies there count from that host. If it takes that form only once the guest has gone, they're too high by as much. In r²SCAN and RPBE, on the faces, the cell without the guest is magnetic, which may be an artefact. So its faces are metastable, and the value of a guest that disturbs them is unsure by up to about 0.6 eV. ", "r²SCAN": -0.94, "PBEsol": -0.73, "RPBE": -0.87}], "agreement": {"margin": 0.05, "all methods": {"on_each_member's_sign": {"agree": 4, "disagree": 0}, "on_each_pair's_order": {"agree": 5, "disagree": 0, "too_close_to_tell": 1}}, "PBEsol against r²SCAN": {"on_each_member's_sign": {"agree": 4, "disagree": 0}, "on_each_pair's_order": {"agree": 5, "disagree": 0, "too_close_to_tell": 1}, "mean_difference": 0.183, "mean_absolute_difference_as_percent_of_the_mean_size": 20.4, "mean_absolute_difference_in_changes_between_members_as_percent_of_their_mean_size": 31.5}, "RPBE against r²SCAN": {"on_each_member's_sign": {"agree": 4, "disagree": 0}, "on_each_pair's_order": {"agree": 5, "disagree": 0, "too_close_to_tell": 1}, "mean_difference": 0.0925, "mean_absolute_difference_as_percent_of_the_mean_size": 10.3, "mean_absolute_difference_in_changes_between_members_as_percent_of_their_mean_size": 23.4}}}]}